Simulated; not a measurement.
{"material": "amorphous B₀.₉Y₀.₁O₁.₅ on GaN", "family": "amorphous insulators on GaN and silicon carbide", "design": {"channel": "GaN", "host": "B", "guest": "Y", "share": 0.1, "nitrogen": 0}, "what": "one periodic stack of amorphous B₀.₉Y₀.₁O₁.₅ and GaN(0001), with two interfaces", "formula": "Ga120Y5B47H18N120O87", "method": "Quenched from the melt with the learned potential PET-MAD, and partly relaxed in r²SCAN with the channel's inner planes held. The barriers use this stack's line-up, HSE06 edges for the channel, and dielectric-dependent PBE0 edges for the vibrating glass. The channel is two mirrored halves, whose backs are capped with hydrogen and face each other across a gap.", "check_against_measurements": {"summary": "Barriers for holes were compared with 18 photoemission values from three groups, mostly of simple oxides on GaN. A change of insulator within one group's values was 0.63 eV off, against 1.03 eV for predicting no change, but among the metal oxides alone it was hardly better than predicting no change. Barriers for electrons failed the same check (1.6 eV off, no better than no change), and oxynitrides, the interface's own dipole and the other properties are unchecked.", "properties": {"barrier for holes": {"bar": "missed, with an error in a change of 0.63 eV, where 0.5 was allowed and predicting no change gives 1.03", "least_change_taken_as_resolved": "0.65 eV"}}, "failed": {"barrier for electrons": "an error in a change of 1.63 eV, against a bar of 0.50 and 1.60 for predicting no change"}}, "known_limit": "Against 12 measured cases on GaN and SiC, ten of this method's conduction edges were within about 0.8 eV, as often high as low. MgO's was about 3 eV too low, and that of an oxide of Al and Ti 1.5 eV too high. So a change in the barrier for electrons between insulators was no better than predicting none.", "caveats": ["By our own rule, a cell is partly crystallised if its cations' strongest Bragg peak is over half a perfect crystal's. Glassy ones have 0.15 to 0.4 of it, and some lie between.", "The hybrid's gaps of these glasses can miss those of real films by about 2 eV either way. Silica's is 9.9 eV against a measured 8.9 (Afanas'ev and Stesmans, 2000), and MgO's barriers on GaN are 2.3 eV for holes and 0.1 for electrons, against a measured 1.2 and 2.8 (Supardan and colleagues, 2019)."], "quench_ps": 13.8, "partly_crystallised": false, "strongest_bragg_peak_of_the_cations": 0.154, "barriers_ev": {"electrons": 3.618, "holes": 2.436}, "r2scan_gap_at_one_k_point_ev": 2.116, "largest_force_left_ev_angstrom": 0.271, "structure_from_learned_potential": {"lattice_angstrom": [[9.567, 5.524, 0.0], [-9.567, 5.524, 0.0], [0.0, 0.0, 48.306]], "sites_fractional": [["Ga", 0.998, 0.5024, 0.5799], ["Ga", 0.1694, 0.8311, 0.5815], ["Ga", 0.9998, 0.0032, 0.5808], ["Ga", 0.1605, 0.333, 0.5816], ["Ga", 0.3323, 0.6665, 0.5799], ["Ga", 0.3361, 0.1698, 0.5808], ["Ga", 0.5008, 0.4989, 0.581], ["Ga", 0.6645, 0.834, 0.581], ["Ga", 0.498, 0.0013, 0.5788], ["Ga", 0.6641, 0.3405, 0.5806], ["Ga", 0.8321, 0.6688, 0.5814], ["Ga", 0.8283, 0.1692, 0.5788], ["N", 0.1656, 0.6659, 0.5669], ["N", 0.3294, 0.9995, 0.5674], ["N", 0.167, 0.1696, 0.5684], ["N", 0.3316, 0.4984, 0.5688], ["N", 0.4982, 0.8334, 0.567], ["N", 0.4976, 0.3345, 0.566], ["N", 0.6662, 0.669, 0.5676], ["N", 0.8318, 0.0026, 0.568], ["N", 0.664, 0.1719, 0.5673], ["N", 0.8343, 0.5051, 0.5673], ["N", 0.0031, 0.8357, 0.5687], ["N", 0.996, 0.3335, 0.5661], ["Ga", 0.1664, 0.6667, 0.5269], ["Ga", 0.3321, 0.9999, 0.5271], ["Ga", 0.1672, 0.1675, 0.5276], ["Ga", 0.3333, 0.4993, 0.5277], ["Ga", 0.4999, 0.833, 0.5269], ["Ga", 0.4997, 0.3335, 0.5267], ["Ga", 0.6667, 0.6667, 0.5274], ["Ga", 0.8331, 0.0001, 0.5272], ["Ga", 0.6664, 0.1681, 0.5269], ["Ga", 0.8335, 0.5008, 0.5272], ["Ga", 0.0007, 0.8333, 0.5278], ["Ga", 1.0, 0.3336, 0.5266], ["N", 0.0, 0.5, 0.5138], ["N", 0.1667, 0.8333, 0.5138], ["N", 0.0, 0.0, 0.5138], ["N", 0.1667, 0.3333, 0.5138], ["N", 0.3333, 0.6667, 0.5138], ["N", 0.3333, 0.1667, 0.5138], ["N", 0.5, 0.5, 0.5138], ["N", 0.6667, 0.8333, 0.5138], ["N", 0.5, 0.0, 0.5138], ["N", 0.6667, 0.3333, 0.5138], ["N", 0.8333, 0.6667, 0.5138], ["N", 0.8333, 0.1667, 0.5138], ["Ga", 0.0, 0.5, 0.4733], ["Ga", 0.1667, 0.8333, 0.4733], ["Ga", 0.0, 0.0, 0.4733], ["Ga", 0.1667, 0.3333, 0.4733], ["Ga", 0.3333, 0.6667, 0.4733], ["Ga", 0.3333, 0.1667, 0.4733], ["Ga", 0.5, 0.5, 0.4733], ["Ga", 0.6667, 0.8333, 0.4733], ["Ga", 0.5, 0.0, 0.4733], ["Ga", 0.6667, 0.3333, 0.4733], ["Ga", 0.8333, 0.6667, 0.4733], ["Ga", 0.8333, 0.1667, 0.4733], ["N", 0.1667, 0.6667, 0.4601], ["N", 0.3333, 1.0, 0.4601], ["N", 0.1667, 0.1667, 0.4601], ["N", 0.3333, 0.5, 0.4601], ["N", 0.5, 0.8333, 0.4601], ["N", 0.5, 0.3333, 0.4601], ["N", 0.6667, 0.6667, 0.4601], ["N", 0.8333, 1.0, 0.4601], ["N", 0.6667, 0.1667, 0.4601], ["N", 0.8333, 0.5, 0.4601], ["N", 0.0, 0.8333, 0.4601], ["N", 1.0, 0.3333, 0.4601], ["Ga", 0.1667, 0.6667, 0.4195], ["Ga", 0.3333, 1.0, 0.4195], ["Ga", 0.1667, 0.1667, 0.4195], ["Ga", 0.3333, 0.5, 0.4195], ["Ga", 0.5, 0.8333, 0.4195], ["Ga", 0.5, 0.3333, 0.4195], ["Ga", 0.6667, 0.6667, 0.4195], ["Ga", 0.8333, 1.0, 0.4195], ["Ga", 0.6667, 0.1667, 0.4195], ["Ga", 0.8333, 0.5, 0.4195], ["Ga", 0.0, 0.8333, 0.4195], ["Ga", 1.0, 0.3333, 0.4195], ["N", 0.0, 0.5, 0.4063], ["N", 0.1667, 0.8333, 0.4063], ["N", 0.0, 0.0, 0.4063], ["N", 0.1667, 0.3333, 0.4063], ["N", 0.3333, 0.6667, 0.4063], ["N", 0.3333, 0.1667, 0.4063], ["N", 0.5, 0.5, 0.4063], ["N", 0.6667, 0.8333, 0.4063], ["N", 0.5, 0.0, 0.4063], ["N", 0.6667, 0.3333, 0.4063], ["N", 0.8333, 0.6667, 0.4063], ["N", 0.8333, 0.1667, 0.4063], ["Ga", 0.0, 0.5, 0.3658], ["Ga", 0.1667, 0.8333, 0.3658], ["Ga", 0.0, 0.0, 0.3658], ["Ga", 0.1667, 0.3333, 0.3658], ["Ga", 0.3333, 0.6667, 0.3658], ["Ga", 0.3333, 0.1667, 0.3658], ["Ga", 0.5, 0.5, 0.3658], ["Ga", 0.6667, 0.8333, 0.3658], ["Ga", 0.5, 0.0, 0.3658], ["Ga", 0.6667, 0.3333, 0.3658], ["Ga", 0.8333, 0.6667, 0.3658], ["Ga", 0.8333, 0.1667, 0.3658], ["N", 0.1667, 0.6667, 0.3525], ["N", 0.3333, 1.0, 0.3525], ["N", 0.1667, 0.1667, 0.3525], ["N", 0.3333, 0.5, 0.3525], ["N", 0.5, 0.8333, 0.3525], ["N", 0.5, 0.3333, 0.3525], ["N", 0.6667, 0.6667, 0.3525], ["N", 0.8333, 1.0, 0.3525], ["N", 0.6667, 0.1667, 0.3525], ["N", 0.8333, 0.5, 0.3525], ["N", 0.0, 0.8333, 0.3525], ["N", 1.0, 0.3333, 0.3525], ["H", 0.3333, 1.0, 0.3314], ["H", 0.1667, 0.1667, 0.3314], ["H", 0.3333, 0.5, 0.3314], ["H", 0.5, 0.8333, 0.3314], ["H", 0.6667, 0.6667, 0.3314], ["H", 0.6667, 0.1667, 0.3314], ["H", 0.8333, 0.5, 0.3314], ["H", 0.0, 0.8333, 0.3314], ["H", 1.0, 0.3333, 0.3314], ["Ga", 0.9945, 0.4866, 0.9968], ["Ga", 0.1617, 0.8265, 0.001], ["Ga", 0.0012, 0.0022, 0.0014], ["Ga", 0.171, 0.3308, 0.0014], ["Ga", 0.3347, 0.6744, 0.9991], ["Ga", 0.3325, 0.1602, 0.0016], ["Ga", 0.4956, 0.4955, 0.9994], ["Ga", 0.6673, 0.8349, 0.9999], ["Ga", 0.502, 0.9971, 0.0032], ["Ga", 0.6584, 0.32, 0.9991], ["Ga", 0.8329, 0.6683, 0.0001], ["Ga", 0.8355, 0.1641, 0.0031], ["N", 0.1594, 0.6571, 0.0123], ["N", 0.3306, 0.9923, 0.0139], ["N", 0.1691, 0.1666, 0.0155], ["N", 0.3329, 0.5046, 0.0121], ["N", 0.5018, 0.8315, 0.0145], ["N", 0.498, 0.3306, 0.0132], ["N", 0.664, 0.6636, 0.0118], ["N", 0.8335, 0.9959, 0.0144], ["N", 0.6666, 0.1634, 0.0151], ["N", 0.8282, 0.495, 0.0103], ["N", 0.9982, 0.8328, 0.0138], ["N", 0.0061, 0.3321, 0.0141], ["Ga", 0.1654, 0.6643, 0.053], ["Ga", 0.3325, 0.9989, 0.0542], ["Ga", 0.1669, 0.1669, 0.0547], ["Ga", 0.3333, 0.5011, 0.0532], ["Ga", 0.5003, 0.8326, 0.0543], ["Ga", 0.5, 0.3332, 0.0536], ["Ga", 0.6663, 0.6664, 0.0531], ["Ga", 0.8334, 0.9992, 0.0543], ["Ga", 0.6667, 0.1668, 0.0547], ["Ga", 0.833, 0.4989, 0.0524], ["Ga", 0.0, 0.8336, 0.054], ["Ga", 0.0016, 0.3343, 0.054], ["N", 0.0, 0.5, 0.067], ["N", 0.1667, 0.8333, 0.067], ["N", 0.0, 0.0, 0.067], ["N", 0.1667, 0.3333, 0.067], ["N", 0.3333, 0.6667, 0.067], ["N", 0.3333, 0.1667, 0.067], ["N", 0.5, 0.5, 0.067], ["N", 0.6667, 0.8333, 0.067], ["N", 0.5, 0.0, 0.067], ["N", 0.6667, 0.3333, 0.067], ["N", 0.8333, 0.6667, 0.067], ["N", 0.8333, 0.1667, 0.067], ["Ga", 0.0, 0.5, 0.1075], ["Ga", 0.1667, 0.8333, 0.1075], ["Ga", 0.0, 0.0, 0.1075], ["Ga", 0.1667, 0.3333, 0.1075], ["Ga", 0.3333, 0.6667, 0.1075], ["Ga", 0.3333, 0.1667, 0.1075], ["Ga", 0.5, 0.5, 0.1075], ["Ga", 0.6667, 0.8333, 0.1075], ["Ga", 0.5, 0.0, 0.1075], ["Ga", 0.6667, 0.3333, 0.1075], ["Ga", 0.8333, 0.6667, 0.1075], ["Ga", 0.8333, 0.1667, 0.1075], ["N", 0.1667, 0.6667, 0.1208], ["N", 0.3333, 1.0, 0.1208], ["N", 0.1667, 0.1667, 0.1208], ["N", 0.3333, 0.5, 0.1208], ["N", 0.5, 0.8333, 0.1208], ["N", 0.5, 0.3333, 0.1208], ["N", 0.6667, 0.6667, 0.1208], ["N", 0.8333, 1.0, 0.1208], ["N", 0.6667, 0.1667, 0.1208], ["N", 0.8333, 0.5, 0.1208], ["N", 0.0, 0.8333, 0.1208], ["N", 1.0, 0.3333, 0.1208], ["Ga", 0.1667, 0.6667, 0.1613], ["Ga", 0.3333, 1.0, 0.1613], ["Ga", 0.1667, 0.1667, 0.1613], ["Ga", 0.3333, 0.5, 0.1613], ["Ga", 0.5, 0.8333, 0.1613], ["Ga", 0.5, 0.3333, 0.1613], ["Ga", 0.6667, 0.6667, 0.1613], ["Ga", 0.8333, 1.0, 0.1613], ["Ga", 0.6667, 0.1667, 0.1613], ["Ga", 0.8333, 0.5, 0.1613], ["Ga", 0.0, 0.8333, 0.1613], ["Ga", 1.0, 0.3333, 0.1613], ["N", 0.0, 0.5, 0.1745], ["N", 0.1667, 0.8333, 0.1745], ["N", 0.0, 0.0, 0.1745], ["N", 0.1667, 0.3333, 0.1745], ["N", 0.3333, 0.6667, 0.1745], ["N", 0.3333, 0.1667, 0.1745], ["N", 0.5, 0.5, 0.1745], ["N", 0.6667, 0.8333, 0.1745], ["N", 0.5, 0.0, 0.1745], ["N", 0.6667, 0.3333, 0.1745], ["N", 0.8333, 0.6667, 0.1745], ["N", 0.8333, 0.1667, 0.1745], ["Ga", 0.0, 0.5, 0.2151], ["Ga", 0.1667, 0.8333, 0.2151], ["Ga", 0.0, 0.0, 0.2151], ["Ga", 0.1667, 0.3333, 0.2151], ["Ga", 0.3333, 0.6667, 0.2151], ["Ga", 0.3333, 0.1667, 0.2151], ["Ga", 0.5, 0.5, 0.2151], ["Ga", 0.6667, 0.8333, 0.2151], ["Ga", 0.5, 0.0, 0.2151], ["Ga", 0.6667, 0.3333, 0.2151], ["Ga", 0.8333, 0.6667, 0.2151], ["Ga", 0.8333, 0.1667, 0.2151], ["N", 0.1667, 0.6667, 0.2283], ["N", 0.3333, 1.0, 0.2283], ["N", 0.1667, 0.1667, 0.2283], ["N", 0.3333, 0.5, 0.2283], ["N", 0.5, 0.8333, 0.2283], ["N", 0.5, 0.3333, 0.2283], ["N", 0.6667, 0.6667, 0.2283], ["N", 0.8333, 1.0, 0.2283], ["N", 0.6667, 0.1667, 0.2283], ["N", 0.8333, 0.5, 0.2283], ["N", 0.0, 0.8333, 0.2283], ["N", 1.0, 0.3333, 0.2283], ["H", 0.3333, 1.0, 0.2494], ["H", 0.1667, 0.1667, 0.2494], ["H", 0.3333, 0.5, 0.2494], ["H", 0.5, 0.8333, 0.2494], ["H", 0.6667, 0.6667, 0.2494], ["H", 0.6667, 0.1667, 0.2494], ["H", 0.8333, 0.5, 0.2494], ["H", 0.0, 0.8333, 0.2494], ["H", 1.0, 0.3333, 0.2494], ["O", 0.307, 0.3967, 0.814], ["B", 0.173, 0.9045, 0.7283], ["O", 0.8425, 0.2268, 0.6182], ["O", 0.9926, 0.8022, 0.9234], ["O", 0.1283, 0.7931, 0.9635], ["O", 0.9889, 0.0019, 0.6186], ["O", 0.1534, 0.9211, 0.8033], ["B", 0.0532, 0.9738, 0.6384], ["O", 0.8976, 0.9379, 0.7337], ["O", 0.7953, 0.0333, 0.7004], ["B", 0.3565, 0.38, 0.948], ["B", 0.3919, 0.857, 0.9498], ["B", 0.8896, 0.2937, 0.9507], ["O", 0.979, 0.496, 0.8001], ["O", 0.4219, 0.4544, 0.6858], ["O", 0.8365, 0.6814, 0.619], ["B", 0.9188, 0.2596, 0.7407], ["Y", 0.3542, 0.5877, 0.6643], ["O", 0.0392, 0.7099, 0.7773], ["O", 0.6284, 0.6138, 0.823], ["B", 0.8713, 0.7906, 0.9343], ["B", 0.818, 0.009, 0.7293], ["B", 0.126, 0.8447, 0.8274], ["B", 0.9063, 0.0961, 0.6819], ["O", 0.6659, 0.3846, 0.6167], ["O", 0.1606, 0.4237, 0.6862], ["O", 0.4782, 0.1177, 0.9238], ["B", 0.7806, 0.2703, 0.8737], ["O", 0.7237, 0.1389, 0.8853], ["B", 0.2002, 0.9884, 0.875], ["O", 0.3762, 0.1956, 0.6173], ["O", 0.8419, 0.122, 0.7467], ["O", 0.1886, 0.043, 0.6472], ["O", 0.552, 0.7957, 0.6626], ["O", 0.9825, 0.8442, 0.6529], ["O", 0.2908, 0.2992, 0.8747], ["B", 0.5062, 0.3273, 0.7494], ["B", 0.3939, 0.337, 0.895], ["B", 0.6513, 0.0134, 0.795], ["O", 0.862, 0.2639, 0.9227], ["B", 0.0608, 0.4239, 0.7018], ["B", 0.7258, 0.902, 0.7989], ["B", 0.0182, 0.7716, 0.9497], ["O", 0.0683, 0.7023, 0.826], ["O", 0.4776, 0.9928, 0.9637], ["O", 0.0253, 0.0979, 0.6855], ["Y", 0.2215, 0.2496, 0.7008], ["B", 0.7832, 0.157, 0.6437], ["O", 0.5863, 0.8678, 0.7949], ["B", 0.6915, 0.569, 0.7512], ["B", 0.7288, 0.9078, 0.9385], ["O", 0.5193, 0.4971, 0.6187], ["B", 0.7709, 0.8191, 0.7359], ["O", 0.5892, 0.0868, 0.7878], ["O", 0.96, 0.4296, 0.9604], ["O", 0.2196, 0.6537, 0.7414], ["O", 0.6562, 0.8499, 0.618], ["O", 0.9624, 0.3022, 0.7141], ["B", 0.0243, 0.3115, 0.8623], ["B", 0.3975, 0.1003, 0.7185], ["B", 0.7725, 0.1344, 0.9111], ["O", 0.3553, 0.8687, 0.9234], ["O", 0.212, 0.324, 0.7405], ["O", 0.4229, 0.2279, 0.7274], ["O", 0.6757, 0.8694, 0.7354], ["O", 0.0498, 0.544, 0.7055], ["B", 0.6501, 0.8035, 0.6438], ["O", 0.042, 0.2099, 0.8744], ["B", 0.1733, 0.148, 0.9616], ["O", 0.1574, 0.9084, 0.8521], ["O", 0.7812, 0.8183, 0.7962], ["O", 0.8383, 0.1779, 0.9666], ["B", 0.2517, 0.728, 0.6307], ["O", 0.349, 0.3481, 0.9209], ["B", 0.2235, 0.4033, 0.8299], ["O", 0.9162, 0.333, 0.8636], ["O", 0.2808, 0.1229, 0.9646], ["B", 0.1559, 0.1902, 0.8772], ["B", 0.8964, 0.3919, 0.7818], ["B", 0.3324, 0.4227, 0.7508], ["O", 0.4699, 0.0353, 0.7167], ["O", 0.6507, 0.1108, 0.654], ["O", 0.5232, 0.3597, 0.8899], ["O", 0.1313, 0.0591, 0.8824], ["O", 0.7443, 0.7681, 0.6543], ["O", 0.4681, 0.4741, 0.9618], ["B", 0.5209, 0.0635, 0.6402], ["B", 0.7019, 0.6746, 0.8007], ["O", 0.0027, 0.4733, 0.6178], ["B", 0.5804, 0.3263, 0.8671], ["O", 0.3154, 0.6632, 0.6183], ["O", 0.8762, 0.7261, 0.9611], ["O", 0.102, 0.3225, 0.6185], ["O", 0.2454, 0.0157, 0.7098], ["B", 0.0273, 0.6339, 0.8011], ["O", 0.7214, 0.0062, 0.923], ["O", 0.5195, 0.2922, 0.8424], ["O", 0.1228, 0.775, 0.7158], ["O", 0.0363, 0.0536, 0.9643], ["O", 0.3922, 0.694, 0.7084], ["O", 0.1352, 0.412, 0.8455], ["O", 0.883, 0.1533, 0.6587], ["O", 0.1652, 0.9313, 0.755], ["O", 0.5244, 0.2498, 0.7736], ["O", 0.3748, 0.5642, 0.7497], ["B", 0.4678, 0.3843, 0.67], ["O", 0.6357, 0.4413, 0.7394], ["O", 0.2177, 0.2983, 0.9619], ["O", 0.7448, 0.6868, 0.7357], ["O", 0.3632, 0.246, 0.6656], ["O", 0.5039, 0.0055, 0.6158], ["O", 0.6973, 0.5793, 0.7802], ["O", 0.2525, 0.722, 0.6595], ["O", 0.4259, 0.3868, 0.7629], ["B", 0.5213, 0.1274, 0.9504], ["Y", 0.509, 0.4017, 0.8077], ["B", 0.3396, 0.1459, 0.6434], ["O", 0.5957, 0.4359, 0.6586], ["B", 0.9953, 0.3487, 0.6198], ["B", 0.8465, 0.7585, 0.6406], ["B", 0.1301, 0.6535, 0.722], ["O", 0.194, 0.8029, 0.6197], ["O", 0.7564, 0.3307, 0.7863], ["B", 0.5953, 0.4384, 0.6297], ["B", 0.6266, 0.2211, 0.7812], ["O", 0.9553, 0.3594, 0.7609], ["O", 0.6689, 0.8641, 0.9632], ["Y", 0.1888, 0.8707, 0.6688], ["B", 0.3798, 0.9932, 0.9121], ["O", 0.3077, 0.9957, 0.8898], ["O", 0.7106, 0.3398, 0.8714], ["O", 0.7924, 0.8393, 0.9254], ["O", 0.595, 0.2463, 0.9642], ["B", 0.1166, 0.8527, 0.7785], ["O", 0.3543, 0.7384, 0.9632], ["B", 0.3304, 0.634, 0.733], ["O", 0.4102, 0.061, 0.6548], ["O", 0.788, 0.0475, 0.8029], ["Y", 0.5607, 0.9108, 0.7004]]}, "structure_after_r2scan": {"lattice_angstrom": [[9.567, 5.524, 0.0], [-9.567, 5.524, 0.0], [0.0, 0.0, 48.306]], "sites_fractional": [["Ga", 0.0, 0.5009, 0.58], ["Ga", 0.1724, 0.8304, 0.5818], ["Ga", 0.0043, 0.003, 0.5807], ["Ga", 0.1636, 0.3321, 0.5812], ["Ga", 0.3351, 0.6661, 0.5802], ["Ga", 0.3393, 0.1698, 0.5814], ["Ga", 0.5045, 0.4989, 0.5812], ["Ga", 0.6682, 0.8347, 0.5812], ["Ga", 0.5012, 0.002, 0.5795], ["Ga", 0.6674, 0.3399, 0.5803], ["Ga", 0.8358, 0.6692, 0.5813], ["Ga", 0.8308, 0.1685, 0.5793], ["N", 0.1682, 0.6651, 0.5672], ["N", 0.3327, 0.9994, 0.5678], ["N", 0.171, 0.1697, 0.5683], ["N", 0.3349, 0.4985, 0.5689], ["N", 0.5014, 0.8339, 0.5674], ["N", 0.5002, 0.3341, 0.5661], ["N", 0.6694, 0.6696, 0.5677], ["N", 0.8359, 0.0031, 0.5682], ["N", 0.6674, 0.1716, 0.5673], ["N", 0.8375, 0.5053, 0.5671], ["N", 0.0065, 0.8356, 0.5686], ["N", 0.9981, 0.3325, 0.5662], ["Ga", 0.1666, 0.6666, 0.5271], ["Ga", 0.3327, 0.0, 0.5274], ["Ga", 0.1679, 0.1676, 0.5276], ["Ga", 0.3337, 0.4994, 0.5278], ["Ga", 0.5003, 0.8332, 0.5272], ["Ga", 0.4998, 0.3334, 0.5268], ["Ga", 0.6671, 0.6669, 0.5275], ["Ga", 0.8337, 0.0004, 0.5274], ["Ga", 0.6669, 0.168, 0.5269], ["Ga", 0.834, 0.501, 0.5271], ["Ga", 0.0011, 0.8332, 0.5278], ["Ga", 1.0, 0.3334, 0.5266], ["N", 0.0, 0.5, 0.5138], ["N", 0.1667, 0.8333, 0.5138], ["N", 0.0, 0.0, 0.5138], ["N", 0.1667, 0.3333, 0.5138], ["N", 0.3333, 0.6667, 0.5138], ["N", 0.3333, 0.1667, 0.5138], ["N", 0.5, 0.5, 0.5138], ["N", 0.6667, 0.8333, 0.5138], ["N", 0.5, 0.0, 0.5138], ["N", 0.6667, 0.3333, 0.5138], ["N", 0.8333, 0.6667, 0.5138], ["N", 0.8333, 0.1667, 0.5138], ["Ga", 0.0, 0.5, 0.4733], ["Ga", 0.1667, 0.8333, 0.4733], ["Ga", 0.0, 0.0, 0.4733], ["Ga", 0.1667, 0.3333, 0.4733], ["Ga", 0.3333, 0.6667, 0.4733], ["Ga", 0.3333, 0.1667, 0.4733], ["Ga", 0.5, 0.5, 0.4733], ["Ga", 0.6667, 0.8333, 0.4733], ["Ga", 0.5, 0.0, 0.4733], ["Ga", 0.6667, 0.3333, 0.4733], ["Ga", 0.8333, 0.6667, 0.4733], ["Ga", 0.8333, 0.1667, 0.4733], ["N", 0.1667, 0.6667, 0.4601], ["N", 0.3333, 1.0, 0.4601], ["N", 0.1667, 0.1667, 0.4601], ["N", 0.3333, 0.5, 0.4601], ["N", 0.5, 0.8333, 0.4601], ["N", 0.5, 0.3333, 0.4601], ["N", 0.6667, 0.6667, 0.4601], ["N", 0.8333, 1.0, 0.4601], ["N", 0.6667, 0.1667, 0.4601], ["N", 0.8333, 0.5, 0.4601], ["N", 0.0, 0.8333, 0.4601], ["N", 1.0, 0.3333, 0.4601], ["Ga", 0.1667, 0.6667, 0.4195], ["Ga", 0.3333, 1.0, 0.4195], ["Ga", 0.1667, 0.1667, 0.4195], ["Ga", 0.3333, 0.5, 0.4195], ["Ga", 0.5, 0.8333, 0.4195], ["Ga", 0.5, 0.3333, 0.4195], ["Ga", 0.6667, 0.6667, 0.4195], ["Ga", 0.8333, 1.0, 0.4195], ["Ga", 0.6667, 0.1667, 0.4195], ["Ga", 0.8333, 0.5, 0.4195], ["Ga", 0.0, 0.8333, 0.4195], ["Ga", 1.0, 0.3333, 0.4195], ["N", 0.0, 0.5, 0.4063], ["N", 0.1667, 0.8333, 0.4063], ["N", 0.0, 0.0, 0.4063], ["N", 0.1667, 0.3333, 0.4063], ["N", 0.3333, 0.6667, 0.4063], ["N", 0.3333, 0.1667, 0.4063], ["N", 0.5, 0.5, 0.4063], ["N", 0.6667, 0.8333, 0.4063], ["N", 0.5, 0.0, 0.4063], ["N", 0.6667, 0.3333, 0.4063], ["N", 0.8333, 0.6667, 0.4063], ["N", 0.8333, 0.1667, 0.4063], ["Ga", 0.0, 0.5, 0.3658], ["Ga", 0.1667, 0.8333, 0.3658], ["Ga", 0.0, 0.0, 0.3658], ["Ga", 0.1667, 0.3333, 0.3658], ["Ga", 0.3333, 0.6667, 0.3658], ["Ga", 0.3333, 0.1667, 0.3658], ["Ga", 0.5, 0.5, 0.3658], ["Ga", 0.6667, 0.8333, 0.3658], ["Ga", 0.5, 0.0, 0.3658], ["Ga", 0.6667, 0.3333, 0.3658], ["Ga", 0.8333, 0.6667, 0.3658], ["Ga", 0.8333, 0.1667, 0.3658], ["N", 0.1667, 0.6667, 0.3525], ["N", 0.3333, 1.0, 0.3525], ["N", 0.1667, 0.1667, 0.3525], ["N", 0.3333, 0.5, 0.3525], ["N", 0.5, 0.8333, 0.3525], ["N", 0.5, 0.3333, 0.3525], ["N", 0.6667, 0.6667, 0.3525], ["N", 0.8333, 1.0, 0.3525], ["N", 0.6667, 0.1667, 0.3525], ["N", 0.8333, 0.5, 0.3525], ["N", 0.0, 0.8333, 0.3525], ["N", 1.0, 0.3333, 0.3525], ["H", 0.3333, 1.0, 0.3314], ["H", 0.1667, 0.1667, 0.3314], ["H", 0.3333, 0.5, 0.3314], ["H", 0.5, 0.8333, 0.3314], ["H", 0.6667, 0.6667, 0.3314], ["H", 0.6667, 0.1667, 0.3314], ["H", 0.8333, 0.5, 0.3314], ["H", 0.0, 0.8333, 0.3314], ["H", 1.0, 0.3333, 0.3314], ["Ga", 0.9935, 0.4887, 0.9971], ["Ga", 0.1599, 0.8274, 0.001], ["Ga", 0.0008, 0.0035, 0.0016], ["Ga", 0.1695, 0.3327, 0.0014], ["Ga", 0.3335, 0.6773, 0.9983], ["Ga", 0.3316, 0.1616, 0.0015], ["Ga", 0.4935, 0.4964, 0.9986], ["Ga", 0.6662, 0.8366, 0.9996], ["Ga", 0.501, 0.9987, 0.0024], ["Ga", 0.6586, 0.3226, 0.9987], ["Ga", 0.832, 0.6708, 0.0], ["Ga", 0.8362, 0.1655, 0.0023], ["N", 0.1589, 0.6589, 0.0122], ["N", 0.3298, 0.9938, 0.0137], ["N", 0.1687, 0.1683, 0.0154], ["N", 0.3322, 0.507, 0.0118], ["N", 0.5005, 0.8334, 0.0142], ["N", 0.4977, 0.3322, 0.0129], ["N", 0.6622, 0.6646, 0.0113], ["N", 0.833, 0.9972, 0.0142], ["N", 0.6672, 0.1646, 0.0144], ["N", 0.8275, 0.4976, 0.0103], ["N", 0.9971, 0.834, 0.014], ["N", 0.0049, 0.3338, 0.0142], ["Ga", 0.1654, 0.6645, 0.0529], ["Ga", 0.3325, 0.9991, 0.0541], ["Ga", 0.1668, 0.1671, 0.0548], ["Ga", 0.3331, 0.5016, 0.053], ["Ga", 0.4999, 0.8329, 0.0541], ["Ga", 0.5001, 0.3336, 0.0534], ["Ga", 0.6659, 0.6664, 0.053], ["Ga", 0.8333, 0.9994, 0.0541], ["Ga", 0.6668, 0.1667, 0.0543], ["Ga", 0.8328, 0.4994, 0.0525], ["Ga", 0.9998, 0.8337, 0.0542], ["Ga", 0.0014, 0.3343, 0.054], ["N", 0.0, 0.5, 0.067], ["N", 0.1667, 0.8333, 0.067], ["N", 0.0, 0.0, 0.067], ["N", 0.1667, 0.3333, 0.067], ["N", 0.3333, 0.6667, 0.067], ["N", 0.3333, 0.1667, 0.067], ["N", 0.5, 0.5, 0.067], ["N", 0.6667, 0.8333, 0.067], ["N", 0.5, 0.0, 0.067], ["N", 0.6667, 0.3333, 0.067], ["N", 0.8333, 0.6667, 0.067], ["N", 0.8333, 0.1667, 0.067], ["Ga", 0.0, 0.5, 0.1075], ["Ga", 0.1667, 0.8333, 0.1075], ["Ga", 0.0, 0.0, 0.1075], ["Ga", 0.1667, 0.3333, 0.1075], ["Ga", 0.3333, 0.6667, 0.1075], ["Ga", 0.3333, 0.1667, 0.1075], ["Ga", 0.5, 0.5, 0.1075], ["Ga", 0.6667, 0.8333, 0.1075], ["Ga", 0.5, 0.0, 0.1075], ["Ga", 0.6667, 0.3333, 0.1075], ["Ga", 0.8333, 0.6667, 0.1075], ["Ga", 0.8333, 0.1667, 0.1075], ["N", 0.1667, 0.6667, 0.1208], ["N", 0.3333, 1.0, 0.1208], ["N", 0.1667, 0.1667, 0.1208], ["N", 0.3333, 0.5, 0.1208], ["N", 0.5, 0.8333, 0.1208], ["N", 0.5, 0.3333, 0.1208], ["N", 0.6667, 0.6667, 0.1208], ["N", 0.8333, 1.0, 0.1208], ["N", 0.6667, 0.1667, 0.1208], ["N", 0.8333, 0.5, 0.1208], ["N", 0.0, 0.8333, 0.1208], ["N", 1.0, 0.3333, 0.1208], ["Ga", 0.1667, 0.6667, 0.1613], ["Ga", 0.3333, 1.0, 0.1613], ["Ga", 0.1667, 0.1667, 0.1613], ["Ga", 0.3333, 0.5, 0.1613], ["Ga", 0.5, 0.8333, 0.1613], ["Ga", 0.5, 0.3333, 0.1613], ["Ga", 0.6667, 0.6667, 0.1613], ["Ga", 0.8333, 1.0, 0.1613], ["Ga", 0.6667, 0.1667, 0.1613], ["Ga", 0.8333, 0.5, 0.1613], ["Ga", 0.0, 0.8333, 0.1613], ["Ga", 1.0, 0.3333, 0.1613], ["N", 0.0, 0.5, 0.1745], ["N", 0.1667, 0.8333, 0.1745], ["N", 0.0, 0.0, 0.1745], ["N", 0.1667, 0.3333, 0.1745], ["N", 0.3333, 0.6667, 0.1745], ["N", 0.3333, 0.1667, 0.1745], ["N", 0.5, 0.5, 0.1745], ["N", 0.6667, 0.8333, 0.1745], ["N", 0.5, 0.0, 0.1745], ["N", 0.6667, 0.3333, 0.1745], ["N", 0.8333, 0.6667, 0.1745], ["N", 0.8333, 0.1667, 0.1745], ["Ga", 0.0, 0.5, 0.2151], ["Ga", 0.1667, 0.8333, 0.2151], ["Ga", 0.0, 0.0, 0.2151], ["Ga", 0.1667, 0.3333, 0.2151], ["Ga", 0.3333, 0.6667, 0.2151], ["Ga", 0.3333, 0.1667, 0.2151], ["Ga", 0.5, 0.5, 0.2151], ["Ga", 0.6667, 0.8333, 0.2151], ["Ga", 0.5, 0.0, 0.2151], ["Ga", 0.6667, 0.3333, 0.2151], ["Ga", 0.8333, 0.6667, 0.2151], ["Ga", 0.8333, 0.1667, 0.2151], ["N", 0.1667, 0.6667, 0.2283], ["N", 0.3333, 1.0, 0.2283], ["N", 0.1667, 0.1667, 0.2283], ["N", 0.3333, 0.5, 0.2283], ["N", 0.5, 0.8333, 0.2283], ["N", 0.5, 0.3333, 0.2283], ["N", 0.6667, 0.6667, 0.2283], ["N", 0.8333, 1.0, 0.2283], ["N", 0.6667, 0.1667, 0.2283], ["N", 0.8333, 0.5, 0.2283], ["N", 0.0, 0.8333, 0.2283], ["N", 1.0, 0.3333, 0.2283], ["H", 0.3333, 1.0, 0.2494], ["H", 0.1667, 0.1667, 0.2494], ["H", 0.3333, 0.5, 0.2494], ["H", 0.5, 0.8333, 0.2494], ["H", 0.6667, 0.6667, 0.2494], ["H", 0.6667, 0.1667, 0.2494], ["H", 0.8333, 0.5, 0.2494], ["H", 0.0, 0.8333, 0.2494], ["H", 1.0, 0.3333, 0.2494], ["O", 0.2486, 0.3194, 0.8081], ["B", 0.2015, 0.9135, 0.7315], ["O", 0.8487, 0.2218, 0.6196], ["O", 0.9939, 0.8195, 0.9237], ["O", 0.1218, 0.7957, 0.9636], ["O", 0.0117, 0.0068, 0.6184], ["O", 0.1714, 0.9103, 0.807], ["B", 0.0698, 0.9769, 0.6391], ["O", 0.908, 0.9435, 0.7391], ["O", 0.8188, 0.0431, 0.7037], ["B", 0.3468, 0.3808, 0.9477], ["B", 0.3814, 0.8631, 0.9492], ["B", 0.8892, 0.2966, 0.9508], ["O", 0.9119, 0.4862, 0.7969], ["O", 0.4428, 0.4669, 0.6851], ["O", 0.8472, 0.6834, 0.6189], ["B", 0.9465, 0.2837, 0.74], ["Y", 0.3811, 0.6082, 0.6651], ["O", 0.0473, 0.7133, 0.7772], ["O", 0.5564, 0.5846, 0.8237], ["B", 0.8741, 0.8105, 0.9348], ["B", 0.8427, 0.0272, 0.7332], ["B", 0.1193, 0.8235, 0.8299], ["B", 0.9237, 0.0973, 0.6838], ["O", 0.6742, 0.3843, 0.6163], ["O", 0.182, 0.4385, 0.6842], ["O", 0.4771, 0.1253, 0.9233], ["B", 0.7743, 0.281, 0.875], ["O", 0.7145, 0.1467, 0.8855], ["B", 0.1874, 0.9814, 0.8734], ["O", 0.3828, 0.1932, 0.6178], ["O", 0.8848, 0.1497, 0.7486], ["O", 0.2022, 0.0483, 0.6498], ["O", 0.5777, 0.8148, 0.6638], ["O", 0.9976, 0.8455, 0.6528], ["O", 0.2794, 0.2926, 0.8742], ["B", 0.5177, 0.3411, 0.7509], ["B", 0.3804, 0.3373, 0.8949], ["B", 0.5984, 0.9919, 0.7994], ["O", 0.8498, 0.2686, 0.9231], ["B", 0.0848, 0.4391, 0.7007], ["B", 0.6708, 0.8801, 0.8038], ["B", 0.0146, 0.7821, 0.9499], ["O", 0.0337, 0.682, 0.826], ["O", 0.473, 0.9975, 0.963], ["O", 0.0451, 0.1041, 0.6875], ["Y", 0.2407, 0.2686, 0.7002], ["B", 0.7934, 0.1498, 0.645], ["O", 0.5309, 0.846, 0.8001], ["B", 0.6906, 0.5774, 0.7575], ["B", 0.723, 0.9187, 0.9388], ["O", 0.53, 0.4989, 0.6188], ["B", 0.7751, 0.8346, 0.7425], ["O", 0.541, 0.0698, 0.7924], ["O", 0.953, 0.4312, 0.9608], ["O", 0.2404, 0.6656, 0.7424], ["O", 0.6728, 0.8577, 0.6183], ["O", 0.9868, 0.3165, 0.7129], ["B", 0.9953, 0.294, 0.8572], ["B", 0.4213, 0.118, 0.7204], ["B", 0.7592, 0.1398, 0.9115], ["O", 0.3375, 0.8771, 0.9235], ["O", 0.2313, 0.3562, 0.7386], ["O", 0.4414, 0.2461, 0.7278], ["O", 0.6914, 0.898, 0.7403], ["O", 0.0769, 0.5599, 0.7053], ["B", 0.6713, 0.8169, 0.6444], ["O", 0.0344, 0.2143, 0.8718], ["B", 0.1729, 0.1498, 0.9618], ["O", 0.1571, 0.8738, 0.8559], ["O", 0.7294, 0.7997, 0.8023], ["O", 0.8575, 0.1808, 0.9658], ["B", 0.2651, 0.7357, 0.6311], ["O", 0.332, 0.3478, 0.9205], ["B", 0.1534, 0.3302, 0.8187], ["O", 0.9081, 0.3399, 0.8641], ["O", 0.2856, 0.1323, 0.9641], ["B", 0.1439, 0.1862, 0.8731], ["B", 0.8761, 0.3846, 0.7772], ["B", 0.3515, 0.4457, 0.7505], ["O", 0.5031, 0.0629, 0.719], ["O", 0.6619, 0.1079, 0.6559], ["O", 0.5134, 0.3692, 0.8904], ["O", 0.1118, 0.0502, 0.8715], ["O", 0.7615, 0.7756, 0.6544], ["O", 0.4604, 0.4747, 0.9611], ["B", 0.5338, 0.0651, 0.6413], ["B", 0.6541, 0.6553, 0.8051], ["O", 0.0062, 0.4694, 0.6177], ["B", 0.5742, 0.3318, 0.869], ["O", 0.3259, 0.6676, 0.6188], ["O", 0.8727, 0.7377, 0.9609], ["O", 0.1058, 0.3186, 0.618], ["O", 0.2718, 0.0225, 0.7127], ["B", 0.9973, 0.6252, 0.7999], ["O", 0.7047, 0.0119, 0.9236], ["O", 0.5146, 0.2864, 0.8442], ["O", 0.1389, 0.7845, 0.7183], ["O", 0.0384, 0.049, 0.9643], ["O", 0.4156, 0.7167, 0.7092], ["O", 0.0586, 0.3445, 0.8308], ["O", 0.8908, 0.1377, 0.6593], ["O", 0.2035, 0.9385, 0.7587], ["O", 0.5237, 0.2573, 0.7752], ["O", 0.405, 0.5889, 0.7504], ["B", 0.488, 0.3936, 0.6699], ["O", 0.6515, 0.4566, 0.7435], ["O", 0.2107, 0.2981, 0.9623], ["O", 0.7349, 0.6985, 0.7436], ["O", 0.3832, 0.2542, 0.6663], ["O", 0.523, 0.0141, 0.6163], ["O", 0.6847, 0.5743, 0.7865], ["O", 0.2726, 0.7354, 0.6599], ["O", 0.4334, 0.3982, 0.7632], ["B", 0.5214, 0.1331, 0.9498], ["Y", 0.4737, 0.3744, 0.8095], ["B", 0.3521, 0.1489, 0.6445], ["O", 0.6152, 0.4444, 0.6583], ["B", 0.0005, 0.3458, 0.6201], ["B", 0.8611, 0.7614, 0.6406], ["B", 0.1497, 0.6641, 0.7232], ["O", 0.2041, 0.8068, 0.6201], ["O", 0.7461, 0.2711, 0.7775], ["B", 0.6088, 0.4427, 0.6294], ["B", 0.6076, 0.2026, 0.7814], ["O", 0.9698, 0.3905, 0.7582], ["O", 0.661, 0.868, 0.9632], ["Y", 0.2002, 0.8735, 0.6707], ["B", 0.367, 0.0045, 0.9126], ["O", 0.2899, 0.0214, 0.8928], ["O", 0.7066, 0.3534, 0.8743], ["O", 0.799, 0.8637, 0.9258], ["O", 0.6022, 0.2508, 0.9634], ["B", 0.1395, 0.853, 0.781], ["O", 0.3464, 0.7443, 0.9624], ["B", 0.3558, 0.6558, 0.7339], ["O", 0.4224, 0.0619, 0.6557], ["O", 0.7359, 0.0262, 0.8059], ["Y", 0.5868, 0.9343, 0.7016]]}, "definitions": "The barrier for holes is the channel's valence edge less the insulator's, and that for electrons is the insulator's conduction edge less the channel's. By our own rule, the glass's valence edge passes over one filled level for every 20 anions, which in oxides usually puts it 0.2 to 0.7 eV under the highest, and with nitrogen can put it further. Its conduction edge passes over up to as many empty levels that are spread over fewer than ten atoms.", "run_times": ["r²SCAN and HSE06 on the channel's crystal (4 atoms): 11 s on 16 vCPUs (Intel Xeon).", "melt, quench and vibrations of the glass with PET-MAD, 6 runs (125 atoms): 1,963 to 2,619 s each on 4 vCPUs (AMD EPYC).", "r²SCAN relaxation of the glass in the DFT code, 6 runs (125 atoms): 328 to 1,206 s each on 16 vCPUs (Intel Xeon).", "levels of the glass in the DFT code, once with HSE06 and twice with dielectric-dependent PBE0, 6 runs (125 atoms): 418 to 707 s each on 16 vCPUs (Intel Xeon).", "melt and quench of the insulator on the channel with PET-MAD, 10 runs (307 atoms): 665 to 2,679 s each on 16 vCPUs (AMD EPYC, Intel Xeon).", "r²SCAN relaxation of the stack in the DFT code, 10 runs (397 atoms): 357 to 1,214 s each on 16 vCPUs (Intel Xeon)."]}